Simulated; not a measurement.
{"formula": "LiInS2", "space_group": "Pna2_1", "property": "the gap and the moments in a hybrid functional", "method": {"name": "a hybrid functional, starting from the crystal as relaxed in r²SCAN", "program": "dft", "settings": {"hybrid": "r2SCAN0"}, "run_in": "r²SCAN0", "as_run": ["The DFT code calculated the crystal as relaxed in r²SCAN, with no atom moved, in r²SCAN0, which has 25% exact exchange at every range, with the rest of exchange and correlation from r²SCAN."], "in_general": "Bands and any moments are made self-consistent in the hybrid from the ground state's magnetic order, with atoms held and without spin–orbit coupling. The less a crystal screens, the more exact exchange it needs. In our tests against 125 nonmagnetic solids' measured gaps, HSE06 was mostly nearer where PBE0 gave under 5 eV, which averaged 0.5 too wide. PBE0 was nearer above. Beyond 6.5 eV both fell short. The DFT code gives the levels and the moments, and our own scripts find the band edges among them."}, "notes": ["The DFT code calculated the crystal as relaxed in r²SCAN, with no atom moved, in r²SCAN0, which has 25% exact exchange at every range, with the rest of exchange and correlation from r²SCAN."], "values": {"band_gap_by_r²SCAN0_in_eV": 4.27}, "structure": {"cell": {"a": 6.934, "b": 8.095, "c": 6.527}, "sites": [["Li", "4a", 0.0852, 0.1242, 0], ["In", "4a", 0.0812, 0.6256, 0.0019], ["S", "4a", 0.081, 0.6279, 0.3818], ["S", "4a", 0.083, 0.1231, 0.3751]], "relaxed_in": "r²SCAN", "starting_structure": "a measured one from the Crystallography Open Database"}, "notes_on_the_results": {"notes": ["Band gap (r²SCAN0): 4.27 eV, direct, at Γ. r²SCAN's own gap is 2.76 eV, and direct."]}, "run_times": {"this_calculation": ["r²SCAN0 single point with band energies (16 atoms, 36 k-points, bands at 4 k-points): 29 s on 16 vCPUs (AMD EPYC)."]}}